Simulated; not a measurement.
{"formula": "Ba4Nb2TeO12", "space_group": "R3m", "property": "point defect", "of": {"defect": "Te vacancy"}, "method": {"name": "r²SCAN supercell at one k-point, searched from several starting structures in PBEsol, corrected for its size, and set against HSE06's band edges", "program": "VASP 6.6.1, with our DFT code for the band edges and the permittivity, and pydefect 0.10.1 for the correction"}, "notes": ["Charges from +2 to −6 were calculated, in a supercell of 57 atoms whose images lie 10.0 Å apart. There, at one mean-value k-point, away from Γ, VASP relaxed 62 defect structures with PBEsol, and then, with r²SCAN, the best at each charge that the defect held. A relaxation stops, often at its first step in the second functional, once it is predicted to gain under 4 meV more in the first or 8 meV in the second, and that gain is counted. One that runs out of steps may have up to 50 meV left. The size correction (after Kumagai and Oba) uses a static permittivity of 17 to 35 by axis.", "The remaining notes are on the crystal's structure and ground state.", "In a wide-gap oxide of Ti, V, Nb, Ta, Mo or W, the gap in r²SCAN is typically 0 to 15% below the measured edge of absorption, by our tests."], "caution": "Some of these results are doubtful; see the notes after them.", "values": {"host_band_gap_eV": 4.43, "stable_charges": null, "transition_levels": [{"charges": "0/-1", "above_valence_band_eV": null, "below_conduction_band_eV": null}, {"charges": "-1/-2", "above_valence_band_eV": 2.56, "below_conduction_band_eV": 1.87}, {"charges": "-2/-4", "above_valence_band_eV": 3.23, "below_conduction_band_eV": 1.2}, {"charges": "-4/-6", "above_valence_band_eV": 3.46, "below_conduction_band_eV": 0.97}], "formation_energy_with_fermi_level_at_valence_band_top_eV": {"0": null, "-1": 6.06, "-2": 8.63, "-3": 12.24, "-4": 15.08, "-6": 22.0}, "formation_energy_with_fermi_level_in_mid_gap_eV": 3.85, "growth_for_these_energies": {"favours_the_defect": "most", "chemical_potentials_from_elements_at_0_K_eV": {"Te": -1.93}, "in_equilibrium_with": ["O₂ gas at 1000 K and 1 bar", "solid Ba₃Te₂O₉ from the Materials Project", "solid Ba₃TeO₆ (structure by analogy)"]}, "opposite_growth": {"chemical_potentials_from_elements_at_0_K_eV": {"Te": -1.26}, "in_equilibrium_with": ["solid Ba₃Te₂O₉ from the Materials Project", "solid BaTeO₃ from the Materials Project"], "adds_to_formation_energy_eV": 0.67}, "unpaired_electrons": {"-1": 1, "-2": 0, "-4": 0, "-6": 0}, "capture_of_a_carrier": {"charge_before": -2, "captures": "hole", "zero_phonon_line_eV": 2.57, "relaxation_energy_eV": 1.24, "mean_phonon_energy_meV": 70, "huang_rhys_factor": 17.8, "classical_barrier_to_nonradiative_capture_eV": 0.35, "emission_peak_if_radiative_eV": 1.33, "emission_width_at_300_K_eV": 0.74}}, "structure": {"cell": {"a": 5.793, "c": 28.393}, "sites": [["Ba", "3a", 0, 0, 0], ["Ba", "3a", 0, 0, 0.1478], ["Ba", "3a", 0, 0, 0.4228], ["Ba", "3a", 0, 0, 0.576], ["Nb", "3a", 0, 0, 0.2854], ["Nb", "3a", 0, 0, 0.8642], ["Te", "3a", 0, 0, 0.7063], ["O", "9b", 0.161, 0.839, 0.7402], ["O", "9b", 0.1695, 0.8305, 0.5023], ["O", "9b", 0.1711, 0.8289, 0.9172], ["O", "9b", 0.1721, 0.8279, 0.3299]], "relaxed_in": "r²SCAN", "starting_structure": "a guess, made by putting other elements into another crystal's structure, and relaxing or resizing it with learned potentials"}, "ground_state": {"method": "r²SCAN", "program": "our DFT code", "energy_above_hull_meV_per_atom": 1, "magnetic_order": "none"}, "notes_on_the_results": {"notes": ["Aligned by the mean electrostatic potential, HSE06's valence-band top lies 0.80 eV below r²SCAN's, and its conduction-band bottom 0.33 eV above r²SCAN's, whose gap is 3.31 eV with the supercell's settings. These values leave out spin–orbit coupling, which narrows the ground state's gap by 0.02 eV. Unless it is said below, a deep level stays put while those edges move, so its depth changes by that edge's shift.", "The level (0/−1) isn't given: a further hole may well be held like the one before it, but this method can't show how deeply. The level (−2/−4) takes more than one electron at once (negative U), and there the charge −3 lies 0.38 eV higher. The level (−4/−6) takes more than one electron at once (negative U), and there the charge −5 lies 0.27 eV higher with its hole self-trapped (and its self-interaction taken out).", "At a charge of −6, one O atom nearby moves 1.7 Å, and then has 2 O at 1.45 Å. At a charge of −4, one O atom nearby moves 1.8 Å, and then has 2 O at 1.45 Å. At a charge of −2, one O atom nearby moves 1.8 Å, and then has 2 O at 1.45 Å. At a charge of −1, with one unpaired electron and 95% of the atoms' spin on three O, one O atom nearby moves 1.7 Å, into the empty site, and then has 2 O at 1.36 Å. At a charge of +1, with one unpaired electron and 80% of the atoms' spin on three O, one O atom nearby moves 2.0 Å, into the empty site, and then has 1 O at 1.28 Å, while one other O atom moves 1.3 Å, and 4 atoms have between them formed 2 O–O bonds of 1.28 to 1.33 Å.", "These energies put the crystal 1 meV per atom above its competing phases of other formulas, which is within the functional's error, so it is taken as level with them, which narrows the chemical potentials' range or fixes them.", "At a charge of −2 the defect can capture a hole from the valence-band top, which frees 2.57 eV. The atoms then move, by 3.6 amu^½ Å in mass-weighted distance, and give 1.24 eV to phonons, so the emission peaks at 1.33 eV. Of that relaxation, 0.46 eV is the correction for the cell's size, mostly for the ions' polarisation beyond it. The motion and its forces are only those within the cell. By the forces that set off that motion, the phonons' mean energy is 70 meV, and so the Huang–Rhys factor is 18. That makes the band 0.69 eV wide at half its height in the cold, and 0.74 eV at 300 K. The two states' parabolas cross 0.35 eV up, which is the classical barrier to capture without light. Any error in HSE06's gap passes into these energies. Stiff modes rule the phonons' mean energy, so the Huang–Rhys factor is a lower bound. The hole is taken from its band's edge, though by this method it first traps itself in this crystal, by 0.74 eV, which would lower the zero-phonon line by as much. In our tests in GaN, this method's emission peaks were 0.15 to 0.9 eV too low.", "At a charge of −4 or above, the vacancy's holes can bond the anions around it in many ways. So further starting structures brought those anions together, or moved one towards the empty site. The most promising new structures, if any, were also relaxed in r²SCAN, and count where it finds them clearly lower. A still lower one isn't ruled out. At a charge of −6 the correction for the cell's size is 1.2 eV. It takes the charge as a point, and hasn't been tested here at so high a charge, so what rests on that state is less sure than usual.", "These further numbers aren't settled. States at a charge of +2 and 0 aren't counted, since this method can't put a further, loosely held hole on the same footing as the trapped first one. If they are counted, then by r²SCAN's own states, at +2, +1, 0, −1, −2, −3, −4, −5 and −6, without the trapped one, (+2/+1) lies 0.41 eV above the valence-band top, and the metastable (0/−1) lies 0.43 eV above the valence-band top.", "At a charge of +1, but for the move of the valence-band top to HSE06's, holes are bound hardly more deeply than in the perfect crystal, if at all, and may lie on the host. So that charge isn't counted. With the Fermi level at the conduction-band bottom, Nb on Te's site and a distant vacancy of Nb together cost 6.3 eV less, so there this vacancy may turn into such a pair. Whether a charge more positive than 0 is stable isn't known, since that turns on an energy that this method can't give.", "These numbers aren't settled, and are only for information. The charges that came out stable are +1, −1, −2, −4 and −6. With the Fermi level at the valence-band top, the formation energy came out at 4.44 eV at a charge of +1 and 6.02 eV or less at 0. A bound isn't a run's energy, but that of the next charge with a weakly bound carrier added. Counted from the valence-band top, the runs put the level (+1/−1) at 0.81 eV.", "With the Fermi level at the valence-band top, the formation energy is 18.82 eV at a charge of −5. By these runs that charge is never stable.", "O₂ is taken as no richer than at 1000 K and 1 bar, and all else is at 0 K. With the Fermi level less than 0.76 eV below the conduction-band bottom its energy is below zero, so it would form until it had pushed the Fermi level back.", "By this method, the last electron at a charge of −4 and −6 is bound hardly more deeply, if at all, than one that traps itself in the perfect crystal, which gains 1.24 eV with its self-interaction avoided. So it may belong or pass to the host, and those charges may not be stable. Only the nearest neighbours are listed, so longer bonds may be left out. In such a compound of Nb, HSE06's gap may be too wide as well as too narrow, and the levels' depths err with it. The edges' error also passes into the formation energies of charged states, and of those with a shallow or localised carrier."], "on_the_method": {"known_error": "This sort of defect wasn't checked systematically, but donors' levels deeper than 0.1 eV were 0.4 eV from measured ones on average, and anion vacancies' 0.6 eV; formation energies were 0.5 eV off for Schottky and Frenkel pairs, nearly all in halides, and a like calculation of neutral oxygen vacancies was 0.8 eV off."}}, "run_times": {"this_property": ["Our DFT code, r²SCAN single point (19 atoms, 32 k-points): 12 s on 4 vCPUs (AMD EPYC).", "Our DFT code, HSE06 single point with band energies (19 atoms, 25 k-points, bands at 3 k-points): 44 s on 16 vCPUs (AMD EPYC).", "Our DFT code, r²SCAN single point with band energies (19 atoms, 64 k-points, bands at 4 k-points): 14 s on 4 vCPUs (AMD EPYC).", "Our DFT code, r²SCAN DFPT Γ-point phonons, permittivity and Born charges with their ground state (19 atoms, 32 k-points, further k-points of its own for the field's response): 43 s on 16 vCPUs (AMD EPYC).", "pydefect, finite-size charge corrections, 70 runs: 2 to 3 s each on 4 vCPUs, summing to 2.7 min.", "Its runs, timed or not, include those on the perfect crystal, and any on an element, but not those behind its hull of competing phases."]}}